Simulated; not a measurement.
{"formula": "KLiSO4", "space_group": "P31c", "property": "dielectric response", "method": {"name": "r²SCAN perturbation theory, at 0 K", "program": "dft", "known_error": "In our tests against measurements, in r²SCAN, electronic permittivities of main-group and closed-shell compounds were typically 4% too high (65 crystals), and static ones under 20 were 4% off (85, mostly measured at room temperature)."}, "notes": ["The indices and the reflectance, at normal incidence, hold well below the gap and above the vibrations, and the polarisability is by Clausius and Mossotti's relation. A single permittivity is a mean over directions, and the single index and the reflectance follow from the mean electronic permittivity. The principal indices are listed lowest first, and the birefringence is their spread.", "Tensors have x along a and y in the plane of a and b, and a Born tensor is that of the atom at its site's listed position, with a row for each direction of the field. An element's sites are numbered in the structure's order.", "The listed frequencies are harmonic, at Γ and transverse, with each degenerate set given once. Stability away from Γ wasn't calculated.", "The static permittivity is for a cell that keeps its shape, so it leaves out any part from a piezoelectric strain.", "The remaining notes are on the crystal's structure and ground state.", "The gap in r²SCAN is typically 20 to 30% too narrow, by our tests."], "structure": {"cell": {"a": 5.11, "c": 8.706}, "sites": [["K", "2a", 0, 0, 0], ["Li", "2b", "1/3", "2/3", 0.1872], ["S", "2b", "1/3", "2/3", 0.7984], ["O", "2b", "1/3", "2/3", 0.9685], ["O", "6c", 0.0575, 0.3945, 0.7432]], "relaxed_in": "r²SCAN", "starting_structure": "a calculated one from the Materials Project"}, "values": {"static_permittivity": 5.16, "electronic_permittivity": 2.19, "ionic_permittivity": 2.97, "refractive_index": 1.48, "principal_refractive_indices": [1.478, 1.478, 1.48], "birefringence": 0.002, "reflectance_below_the_gap": 0.037, "electronic_polarisability_Å3_per_formula_unit": 6.66, "static_permittivity_tensor": [[5.12, 0, 0], [0, 5.12, 0], [0, 0, 5.23]], "electronic_permittivity_tensor": [[2.19, 0, 0], [0, 2.19, 0], [0, 0, 2.19]], "born_charges_e": [{"site": "K", "mean": 1.19, "tensor": [[1.16, -0.01, 0], [0.01, 1.16, 0], [0, 0, 1.25]]}, {"site": "Li", "mean": 1.1, "tensor": [[1.1, 0.12, 0], [-0.12, 1.1, 0], [0, 0, 1.12]]}, {"site": "S", "mean": 3.37, "tensor": [[3.4, -0.01, 0], [0.01, 3.4, 0], [0, 0, 3.33]]}, {"site": "O1", "mean": -1.45, "tensor": [[-0.99, -0.02, 0], [0.02, -0.99, 0], [0, 0, -2.36]]}, {"site": "O2", "mean": -1.41, "tensor": [[-1.36, -0.46, -0.23], [-0.51, -1.75, -0.34], [-0.27, -0.34, -1.11]]}], "infrared_active_frequencies_cm-1": [40, 68, 107, 129, 132, 134, 217, 403, 409, 415, 471, 474, 617, 626, 629, 1008, 1115, 1116, 1116], "permittivity_that_each_adds": [0.03, 0.0, 0.0, 1.12, 0.6, 0.11, 0.01, 0.29, 0.04, 0.23, 0.07, 0.07, 0.01, 0.06, 0.0, 0.0, 0.19, 0.11, 0.01], "other_optical_frequencies_cm-1": [145, 169, 224, 423, 629, 1009, 1200], "highest_polar_longitudinal_frequency_cm-1": 1202}, "measured": ["Measured on LiKSO4 (hexagonal, P63): refractive index 1.4723 (at 589 nm, in the basal plane).", "Measured on LiKSO4 (P63): refractive index 1.471 (single crystal, least principal value, 298 K).", "Measured on LiKSO4 (P63): refractive index 1.4723 (at 589 nm, in the basal plane, 298 K).", "Measured on KLiSO4 (II, P63): size of the birefringence 0.0006 (at 546.1 nm)."], "ground_state": {"method": "r²SCAN", "program": "dft", "energy_above_hull_meV_per_atom": 0, "magnetic_order": "none"}, "notes_on_the_results": {"notes": ["Of the 2.97 that the ions add to the mean permittivity, 1.12 comes from the vibration at 129 cm⁻¹ (kinetic energy 68% K and 22% O), 0.60 from that at 132 cm⁻¹ (72% K and 18% O) and 0.29 from that at 403 cm⁻¹ (87% Li and 13% O). The polar vibrations' mean frequency, weighted by what each adds and taken over inverse squares, is 161 cm⁻¹. That leaves out those under 129 cm⁻¹, which together add only 0.04.", "The lowest optical vibration's kinetic energy is 97% O, and the highest one's 57% O and 43% S."]}, "run_times": {"this_property": ["r²SCAN DFPT Γ-point phonons, permittivity and Born charges with their ground state (14 atoms, 48 k-points, further k-points of its own for the field's response): 17 s on 16 vCPUs (AMD EPYC)."]}}